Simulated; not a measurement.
{"property": "hyperfine couplings of a paramagnetic defect, as ESR and ENDOR would see them", "host": "diamond", "formula": "C", "defect": "Cl on a site of C", "symbol": "Cl_C", "charge": 2, "spin_S": "1/2", "method": "Every coupling is calculated by DFT, and not measured, in the plane-wave PAW program VASP 6.6.1 (a patched build), with the tensors as in Szász, Hornos, Marsman and Gali (Phys. Rev. B 88, 075202). Each is under its method's name: the screened hybrid HSE06; DD-PBE0, an unscreened hybrid with a share of 1/ε∞ = 0.173 of exact exchange (with ε∞ from r²SCAN in our DFT code); the meta-GGA r²SCAN; or the GGA PBEsol. With less exact exchange a trapped carrier tends to spread further. The cell has 216 sites, on r²SCAN's lattice from our DFT code, with the Γ point alone, a cutoff of 400 eV and the PAW files C and Cl_GW. The starting structure and the spin came from an earlier search over sites, shapes and spins, in r²SCAN and HSE06 in our DFT code. HSE06 relaxed it at that spin, aiming at forces under 0.05 eV/Å. Each method was then made self-consistent at that one structure and spin, from HSE06's orbitals. The contact term includes VASP's perturbative term for the core's polarisation at C, which VASP finds with a GGA's potential in every method. It leaves out the frozen core's polarisation at Cl. The calculation is scalar-relativistic, with no spin–orbit coupling, and so has no g shift and no orbital term. It has no vibrations either. Nuclear spins, moments and abundances are from EasySpin's table, after Stone (IAEA INDC(NDS)-0658 and 0650).", "lab_check": "For nuclei other than transition-metal guests' own, the method passed its check against 73 measured couplings of 45 centres: HSE06's median error in a coupling's size was 7%, with 65 within 30%. DD-PBE0's was 7%, r²SCAN's 10% and PBEsol's 19%. HSE06's median error in 16 measured quadrupole couplings' sizes was 8%, and 58 of 71 centres had the point group of their source's model. Signs weren't checked, and many of the measured values were read from abstracts or from others' tables. Another 8 measured centres have no finished calculation.", "known_error": "In tests in HSE06 on a few centres, the largest coupling of the atom with the most spin changed by up to 7% in a cell twice as large (5 centres, in SiC, AlN, Si₃N₄ and HfO₂), by up to 3% with a higher cutoff and finer grids (9 centres), and by under 1% when relaxed further (10). In the first two of those tests, weaker couplings changed by up to 11% and 6%. All of those were at the Γ point. For five more centres in smaller cells of InGaZnO₄, In₂O₃ and ZnO, three of them at a mean-value point, the higher cutoff and finer grids changed none by over 4%. In narrower gaps the spin reaches further, and the errors are larger: for Se⁺ in Si, in PBEsol, 512 sites on a mesh changed the nearest Si's coupling by about 20%, and a weaker one by over a factor of two. Each PAW file was tested on a few small radicals or free ions, against all-electron X2C in PySCF in the same functional, with the coupling's operator by our own code. Each isotope below has VASP's error in a for the worst test with s-like spin, and for the worst with pure p or d spin, whose a comes from polarisation alone, where there was such a test. Those errors are percentages of the all-electron HSE06 value, and a positive one lies on the side away from zero. With p or d spin, much of r²SCAN's and PBEsol's difference from HSE06 in a is this error in the core's treatment, so b and the atoms' spins compare the functionals more fairly. The field gradients weren't tested in that way. Quadrupole couplings of B, Zn, Ga, Ge and In may be somewhat off. Searching 47 defects again, with three times the random moves, found a state that was over 0.1 eV lower at 5 of their 154 stable charges (3%), all in oxides.", "definitions": "Couplings are for H = S·A·I, with the state's whole spin S, and include the sign of the isotope's magnetic moment. The isotropic part a is the contact term. The axial part b is half of the dipolar principal value of largest size, so an axial tensor has a + 2b along its axis and a − b across it. At g = 2, 28.0 MHz splits a line by 1 mT. Vzz is the electric field gradient's principal value of largest size, and η is |Vxx − Vyy|/|Vzz|. In the methods other than HSE06, b and Vzz are from the principal values whose axes lie nearest to HSE06's. An atom's spin is the net spin, in electrons, of all the space that is nearer to it than to any other atom, so a vacancy's is shared among its neighbours. The parts by angular momentum are those within its PAW sphere, which misses much of a diffuse orbital and can take in some of a neighbour's. Places are in Å from the defect's middle. They and the axes are in the Cartesian frame of the primitive cell below. A small v is a vacancy.", "structure_in_HSE06": {"in_words": "One Cl lies on a 4-fold site of C, with 4 C at 1.73 to 2.05 Å.", "atoms_as_element_x_y_z_spin": ["Cl 0.00 0.00 0.00 0.18", "C 0.95 0.95 -1.08 0.00", "C 0.95 -1.08 0.95 0.00", "C -1.09 0.95 0.95 0.00", "C -1.18 -1.18 -1.18 0.58"]}, "spin_on_all_atoms_by_element": {"HSE06": {"C": 0.82, "Cl": 0.18}, "DD-PBE0": {"C": 0.81, "Cl": 0.19}, "r²SCAN": {"C": 0.81, "Cl": 0.19}, "PBEsol": {"C": 0.8, "Cl": 0.2}}, "isotopes": {"³⁵Cl": {"I": "3/2", "γ/2π_MHz/T": 4.177, "Q_barn": -0.0817, "natural_abundance_percent": 75.78, "tests_on_radicals": {"with s-like spin": {"all_electron_a_in_HSE06_MHz": 75.1, "VASP's_error_percent": {"HSE06": 2, "r²SCAN": -10, "PBEsol": 9}}, "with pure p spin": {"all_electron_a_in_HSE06_MHz": -17.0, "VASP's_error_percent": {"HSE06": -28, "r²SCAN": 82, "PBEsol": -97}}, "VASP's_error_in_b_in_HSE06_percent": 0}}, "¹³C": {"I": "1/2", "γ/2π_MHz/T": 10.708, "natural_abundance_percent": 1.07, "tests_on_radicals": {"with s-like spin": {"all_electron_a_in_HSE06_MHz": 288, "VASP's_error_percent": {"HSE06": 1, "r²SCAN": 9, "PBEsol": 5}}, "with pure p spin": {"all_electron_a_in_HSE06_MHz": 83.2, "VASP's_error_percent": {"HSE06": 5, "r²SCAN": 40, "PBEsol": 19}}, "VASP's_error_in_b_in_HSE06_percent": 3}}}, "about_the_shells": "No symmetry was imposed on the runs. The approximate point group has those of the crystal's operations that keep the nearby atoms within 0.07 Å (0.2 Å in a flexible network, if its bonds match), and the main spins and their couplings within 15%, in HSE06 or on a mesh if one was run. Spins and tensors are averaged over it, since the supercell and its k-point often have less symmetry than the defect. Where they split like nuclei by more than that, the group found is too low. A shell is the nuclei of one element that lie about as far from the defect's middle and whose principal values match within about 5% of the largest, by symmetry or by chance. Its values are their mean, and its place, neighbours and axis are those of one of them. Only the defect's own atoms, those with the most spin and the most strongly coupled are given, and none that lies nearly as close to the defect's image in the next cell. The values are for one frozen structure, whose spin can be gathered on fewer atoms than ESR finds. A real centre that hops or tunnels between like distortions shows their average, and one on another of the host's sites may differ.", "approximate_point_group": "C3v", "shells": [{"nucleus": "³⁵Cl", "count": 1, "role": "the defect's own", "place_Å": "0.00 0.00 0.00", "from_the_nearest_atom_with_the_most_spin_Å": 2.05, "neighbours": "4 C at 1.73 to 2.05 Å", "spin_on_each_atom": {"HSE06": 0.184, "DD-PBE0": 0.187, "r²SCAN": 0.189, "PBEsol": 0.196}, "spin_in_its_sphere_in_HSE06": {"s": 0.01, "p": 0.099, "d": 0.061}, "isotropic_a_MHz": {"HSE06": 87.0, "DD-PBE0": 70.8, "r²SCAN": 77.7, "PBEsol": 34.9}, "axial_b_MHz": {"HSE06": 26.8, "DD-PBE0": 27.4, "r²SCAN": 27.0, "PBEsol": 29.6}, "principal_values_in_HSE06_MHz": [141, 60.2, 60.2], "axis_of_b_in_HSE06": "0.58 0.58 0.58", "quadrupole_coupling_eQVzz/h_MHz": {"HSE06": 58.0, "DD-PBE0": 57.7, "r²SCAN": 56.9, "PBEsol": 55.5}, "η_in_HSE06": 0.0}, {"nucleus": "¹³C", "count": 1, "role": "the one with the most spin in HSE06", "place_Å": "-1.18 -1.18 -1.18", "neighbours": "3 C at 1.48 Å and 1 Cl at 2.05 Å", "spin_on_each_atom": {"HSE06": 0.582, "DD-PBE0": 0.563, "r²SCAN": 0.575, "PBEsol": 0.489}, "spin_in_its_sphere_in_HSE06": {"s": 0.031, "p": 0.39}, "isotropic_a_MHz": {"HSE06": 131, "DD-PBE0": 120, "r²SCAN": 178, "PBEsol": 91.0}, "core's_part_of_a_in_HSE06_MHz": -86.9, "axial_b_MHz": {"HSE06": 72.1, "DD-PBE0": 70.3, "r²SCAN": 73.6, "PBEsol": 61.4}, "principal_values_in_HSE06_MHz": [275, 58.6, 58.6], "axis_of_b_in_HSE06": "0.58 0.58 0.58"}, {"nucleus": "¹³C", "count": 3, "place_Å": "-0.98 -2.79 -2.79", "from_the_nearest_atom_with_the_most_spin_Å": 2.28, "neighbours": "4 C at 1.52 to 1.55 Å", "spin_on_each_atom": {"HSE06": 0.027, "DD-PBE0": 0.027, "r²SCAN": 0.026, "PBEsol": 0.026}, "spin_in_its_sphere_in_HSE06": {"s": 0.004, "p": 0.013}, "isotropic_a_MHz": {"HSE06": 29.4, "DD-PBE0": 28.4, "r²SCAN": 30.9, "PBEsol": 25.0}, "core's_part_of_a_in_HSE06_MHz": -2.28, "axial_b_MHz": {"HSE06": 3.18, "DD-PBE0": 3.13, "r²SCAN": 3.15, "PBEsol": 2.9}, "principal_values_in_HSE06_MHz": [35.7, 26.4, 26.0], "axis_of_b_in_HSE06": "0.46 0.63 0.63"}, {"nucleus": "¹³C", "count": 3, "place_Å": "-0.10 -1.90 -1.90", "from_the_nearest_atom_with_the_most_spin_Å": 1.48, "neighbours": "4 C at 1.48 to 1.55 Å", "spin_on_each_atom": {"HSE06": -0.005, "DD-PBE0": -0.003, "r²SCAN": -0.008, "PBEsol": 0.002}, "spin_in_its_sphere_in_HSE06": {"s": -0.003, "p": -0.014}, "isotropic_a_MHz": {"HSE06": -20.9, "DD-PBE0": -18.9, "r²SCAN": -20.4, "PBEsol": -13.3}, "core's_part_of_a_in_HSE06_MHz": 2.67, "axial_b_MHz": {"HSE06": 0.9, "DD-PBE0": 0.97, "r²SCAN": 0.91, "PBEsol": 1.1}, "principal_values_in_HSE06_MHz": [-22.7, -20.9, -19.1]}, {"nucleus": "¹³C", "count": 3, "place_Å": "-0.08 -3.66 -3.66", "from_the_nearest_atom_with_the_most_spin_Å": 3.67, "neighbours": "4 C at 1.52 to 1.54 Å", "spin_on_each_atom": {"HSE06": 0.01, "DD-PBE0": 0.01, "r²SCAN": 0.01, "PBEsol": 0.009}, "spin_in_its_sphere_in_HSE06": {"s": 0.002, "p": 0.005}, "isotropic_a_MHz": {"HSE06": 10.9, "DD-PBE0": 10.7, "r²SCAN": 11.8, "PBEsol": 10.1}, "core's_part_of_a_in_HSE06_MHz": -0.95, "axial_b_MHz": {"HSE06": 1.34, "DD-PBE0": 1.33, "r²SCAN": 1.39, "PBEsol": 1.25}, "principal_values_in_HSE06_MHz": [13.6, 9.69, 9.5], "axis_of_b_in_HSE06": "-0.51 0.61 0.61"}, {"nucleus": "¹³C", "count": 3, "place_Å": "1.75 -0.08 1.75", "from_the_nearest_atom_with_the_most_spin_Å": 4.29, "neighbours": "4 C at 1.51 to 1.55 Å", "spin_on_each_atom": {"HSE06": 0.006, "DD-PBE0": 0.007, "r²SCAN": 0.006, "PBEsol": 0.008}, "spin_in_its_sphere_in_HSE06": {"s": 0.001}, "isotropic_a_MHz": {"HSE06": 8.0, "DD-PBE0": 8.54, "r²SCAN": 9.33, "PBEsol": 10.8}, "core's_part_of_a_in_HSE06_MHz": 0.23, "axial_b_MHz": {"HSE06": 0.48, "DD-PBE0": 0.49, "r²SCAN": 0.42, "PBEsol": 0.54}, "principal_values_in_HSE06_MHz": [8.96, 7.55, 7.49], "axis_of_b_in_HSE06": "0.70 0.17 0.70"}, {"nucleus": "¹³C", "count": 6, "place_Å": "-2.76 0.80 -0.97", "from_the_nearest_atom_with_the_most_spin_Å": 2.54, "neighbours": "4 C at 1.54 to 1.55 Å", "spin_on_each_atom": {"HSE06": 0.006, "DD-PBE0": 0.006, "r²SCAN": 0.007, "PBEsol": 0.006}, "spin_in_its_sphere_in_HSE06": {"s": 0.001, "p": 0.004}, "isotropic_a_MHz": {"HSE06": 6.52, "DD-PBE0": 6.17, "r²SCAN": 6.89, "PBEsol": 5.0}, "core's_part_of_a_in_HSE06_MHz": -0.69, "axial_b_MHz": {"HSE06": 1.08, "DD-PBE0": 1.06, "r²SCAN": 1.1, "PBEsol": 0.94}, "principal_values_in_HSE06_MHz": [8.69, 5.56, 5.3], "axis_of_b_in_HSE06": "0.72 -0.61 -0.32"}], "agreement_between_methods": {"about": "Each is against HSE06. The overlap is 1 − Σ|s − s′|/Σ(|s| + |s′|) over all atoms, and is 1 where their spins are the same. The counts and the mean are over the shells above that have a principal value of 5 MHz or more in HSE06, and the mean is of the changes' sizes, in the principal value whose axis lies nearest to that of HSE06's largest.", "DD-PBE0": {"overlap_of_the_atoms'_spins": 0.98, "shells_with_the_same_sign_of_a": "7 of 7", "same_strongest_shell": true, "mean_change_in_the_largest_principal_value_percent": 6}, "r²SCAN": {"overlap_of_the_atoms'_spins": 0.98, "shells_with_the_same_sign_of_a": "7 of 7", "same_strongest_shell": true, "mean_change_in_the_largest_principal_value_percent": 8}, "PBEsol": {"overlap_of_the_atoms'_spins": 0.9, "shells_with_the_same_sign_of_a": "7 of 7", "same_strongest_shell": true, "mean_change_in_the_largest_principal_value_percent": 23}}, "host_crystal": {"space_group": "Fd-3m", "primitive_cell_Å": ["0.0000 1.7799 -1.7799", "-1.7799 -1.7799 0.0000", "0.0000 1.7799 1.7799"], "supercell_matrix": [[-3, 0, 3], [-3, 0, -3], [-3, -6, -3]], "nearest_image_Å": 10.7}, "run_times": ["a rough start in PBEsol or PBEsol+U, an HSE06 relaxation, and the couplings in HSE06 and then in the three other methods, in VASP (216 atoms): 2,762 s on 16 vCPUs (AMD EPYC)."]}